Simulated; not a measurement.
{"formula": "Ba3CaNb2O9", "space_group": "P-3m1", "property": "elastic stiffness", "method": {"name": "r²SCAN, from the stresses under strains of about 1% with the atoms relaxed, at 0 K", "program": "dft", "known_error": "In our tests of r²SCAN on semiconductors and insulators without moments, the bulk modulus was typically 6% from the measured one (167 crystals), and the shear modulus 4%, mostly too high (57)."}, "notes": ["The constants are the independent ones, in Voigt's notation, with x along a and y in the plane of a and b.", "The first three moduli are a polycrystal's, as Hill's means of Reuss's and Voigt's bounds, and they give the sound speeds and the Debye temperature. The hydrostatic bulk modulus is a single crystal's, in the limit of zero pressure. The minimum conductivity is Cahill's estimate of what vibrations alone would carry in the same solid fully disordered, at high temperature, and isn't the crystal's.", "An elastically stable crystal can still have unstable vibrations.", "The remaining notes are on the crystal's structure and ground state.", "In a wide-gap oxide of Ti, V, Nb, Ta, Mo or W, the gap in r²SCAN is typically 0 to 15% below the measured edge of absorption, by our tests."], "values": {"bulk_modulus_GPa": 130, "shear_modulus_GPa": 78.3, "young_modulus_GPa": 196, "poisson_ratio": 0.25, "elastically_stable": true, "elastic_constants_GPa": {"C11": 238, "C12": 79.0, "C13": 80.4, "C33": 213, "C44": 82.1, "C14": -8.0}, "density_g_per_cm3": 5.87, "hydrostatic_bulk_modulus_GPa": 130, "bulk_modulus_bounds_GPa": [130, 130], "shear_modulus_bounds_GPa": [77.9, 78.8], "universal_anisotropy_index": 0.06, "bulk_over_shear_modulus": 1.66, "young_moduli_along_x_y_z_GPa": [195, 195, 172], "linear_compressibilities_along_x_y_z_per_TPa": [2.43, 2.43, 2.86], "longitudinal_sound_speed_km_per_s": 6.32, "transverse_sound_speed_km_per_s": 3.65, "mean_sound_speed_km_per_s": 4.05, "debye_temperature_K": 492, "minimum_lattice_thermal_conductivity_W_per_m_K": 1.3}, "structure": {"cell": {"a": 5.913, "c": 7.303}, "sites": [["Ba", "1a", 0, 0, 0], ["Ba", "2d", "1/3", "2/3", 0.3271], ["Ca", "1b", 0, 0, 0.5], ["Nb", "2d", "1/3", "2/3", 0.8295], ["O", "3e", 0.5, 0, 0], ["O", "6i", 0.177, 0.823, 0.6867]], "relaxed_in": "r²SCAN", "starting_structure": "a calculated one from the Materials Project"}, "ground_state": {"method": "r²SCAN", "program": "dft", "energy_above_hull_meV_per_atom": 0, "magnetic_order": "none"}, "run_times": {"this_property": ["r²SCAN relaxation in a fixed cell for the elastic constants, 5 runs (15 atoms, 100 k-points): from 9 s (3 steps) to 17 s (5 steps) on 16 vCPUs (AMD EPYC), summing to 70 s."]}}